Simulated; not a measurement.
{"formula": "In2TiO5", "space_group": "Pnma", "property": "Bader charges", "method": {"name": "r²SCAN, with Bader's analysis of the density", "program": "our DFT code", "known_error": "In our tests on over 100 crystals, our DFT code's and VASP's mean charges of an element differed by 0.01 e in the median, and by about 0.3 e at most, in perchlorates, where our DFT code's match a calculation with all the electrons."}, "notes": ["Sites are numbered by element in the order of the structure's list, and are given only where an element's atoms differ by 0.05 e or more.", "A Bader charge is not an oxidation state: in a salt it's usually smaller, and in an alloy it also counts how the atoms share the space.", "Our own script averages the atoms' charges, and gives any maximum of the density on a bond between two like atoms of a non-metal or metalloid to those atoms.", "The remaining notes are on the crystal's structure and ground state.", "The gap in r²SCAN is typically 20 to 30% too narrow, by our tests."], "structure": {"cell": {"a": 7.278, "b": 3.5, "c": 14.955}, "sites": [["In", "4c", 0.1, 0.25, 0.0835], ["In", "4c", 0.1725, 0.25, 0.7395], ["Ti", "4c", 0.1088, 0.25, 0.4221], ["O", "4c", 0.241, 0.25, 0.3195], ["O", "4c", 0.3464, 0.25, 0.4957], ["O", "4c", 0.3714, 0.25, 0.1487], ["O", "4c", 0.4265, 0.25, 0.9545], ["O", "4c", 0.4391, 0.25, 0.6756]], "relaxed_in": "r²SCAN", "starting_structure": "a calculated one from the Materials Project"}, "values": {"mean_charges_e": {"In": 1.97, "Ti": 2.34, "O": -1.26}, "charges_of_unlike_sites_e": {"O1": -1.24, "O2": -1.29, "O3": -1.28, "O4": -1.21, "O5": -1.28}, "mean_basin_volumes_Å3": {"In": 12.1, "Ti": 6.9, "O": 12.8}}, "ground_state": {"method": "r²SCAN", "program": "our DFT code", "energy_above_hull_meV_per_atom": 0, "magnetic_order": "none"}, "run_times": {"this_property": ["Our DFT code, r²SCAN single point with Bader charges (32 atoms, 108 k-points): 20 s on 16 vCPUs (AMD EPYC)."]}}